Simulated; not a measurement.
{"formula": "C2H2Cl2Cu2N3", "space_group": "Pnna", "property": "magnetic ground state among collinear orders", "method": {"name": "r²SCAN+rVV10", "program": "dft", "known_error": "On insulators without a U in our tests, it told rightly whether a magnet has a net moment or is an antiferromagnet in 124 of 135, missed measured ordered moments by 0.4 μB on average, and gave an order to 9 of 22 that really have none. Its competing phases and elements may have used any of our builds. Put on one zero, their energies agreed within 0.13 meV per atom in nine of ten, but about one magnetic run in fifty ended in another state."}, "notes": ["The moments are spins alone, and a site's is that within a sphere whose radius is about 0.4 of its atom's shortest bond.", "A label such as Cu1 counts that element's sites, in the structure's order.", "r²SCAN binds monovalent Cu in halides too weakly against divalent Cu and the metal, by 0.3 to 0.5 eV for each Cu atom in our tests against measurement. So it makes the real CuCl, CuBr and CuI unstable, and halides with less Cu too stable.", "Without a U, the gap in r²SCAN+rVV10 of a compound with moments on an open d shell can be several times too narrow."], "caution": "Some of these results are doubtful; see the notes after them.", "values": {"magnetic_order": "ferromagnetic", "kind_of_order_is_decided_in_this_method": false, "net_moment_μB_per_formula_unit": 1.0, "magnetisation_T": 0.082, "site_moments_μB": {"Cu1": 0.54, "Cu2": 0.13, "N2": 0.04, "Cl": 0.08}, "list_of_orders": [{"order": "parallel spins", "energy_meV_per_magnetic_atom": 0}, {"order": "spins opposed in none of the Cu1–Cu1 pairs at 3.37 Å, none at 6.75 Å and all at 6.97 Å", "energy_meV_per_magnetic_atom": 0.1}, {"order": "spins opposed in none of the Cu1–Cu1 pairs at 3.37 Å, none at 6.75 Å and half at 6.97 Å", "energy_meV_per_magnetic_atom": 0.1}, {"order": "spins opposed in half of the Cu1–Cu1 pairs at 3.37 Å, none at 6.75 Å and half at 6.97 Å", "energy_meV_per_magnetic_atom": 1.5}, {"order": "spins opposed in all of the Cu1–Cu1 pairs at 3.37 Å, none at 6.75 Å and half at 6.97 Å", "energy_meV_per_magnetic_atom": 1.6}]}, "structure": {"cell": {"a": 6.747, "b": 6.928, "c": 12.105}, "sites": [["Cu", "4a", 0, 0, 0], ["Cu", "4c", 0.25, 0, 0.4668], ["C", "8e", 0.0932, 0.0089, 0.2399], ["N", "4c", 0.25, 0, 0.3087], ["N", "8e", 0.1494, 0.0055, 0.1354], ["H", "8e", 0.0591, 0.5174, 0.7663], ["Cl", "8e", 0.2111, 0.2491, 0.9217]], "relaxed_in": "r²SCAN+rVV10", "starting_structure": "a measured one from the Crystallography Open Database"}, "ground_state": {"method": "r²SCAN+rVV10", "program": "dft", "energy_above_hull_meV_per_atom": 143}, "notes_on_the_results": {"notes": ["By their coarse meshes of k-points, the list's energies can be several meV off.", "The magnetic order is undecided, since the lowest states are too close to rank with confidence. One of them has opposed spins and no net moment, and the values are for another.", "This is the lowest state found from 16 collinear starts. The list's distances and energies, per magnetic atom, are from rougher runs with fewer k-points, on the structure relaxed from parallel spins. With the full k-points, and relaxed only where that promised a gain, the best other state of short period lies 0.3 meV per magnetic atom higher. An order that turns over less often, as with two layers up and two down, or unevenly, as with one spin in four, lies closer to parallel spins, at +0.1 meV per magnetic atom with the full k-points, but isn't counted as the best other state. In the rougher runs, an opposed order at +1.6 meV per magnetic atom has a gap in r²SCAN+rVV10 that is 0.15 eV wider than parallel spins'. The list leaves out further states, from +1.7 up. The atoms that count as magnetic here are half of the Cu."]}}